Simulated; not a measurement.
{"formula": "TeO2", "space_group": "Pnma", "property": "refractive index and optical absorption", "method": {"name": "r²SCAN+rVV10 by independent particles, moved to HSE06's gap, without excitons, local fields, phonons or spin–orbit coupling", "program": "dft", "known_error": "In our tests on 54 crystals with direct gaps over 1.2 eV, it missed the refractive index measured below the gap by 3% on average, while Abbe numbers were about a quarter too high, and absorption near the edge was often only half the measured."}, "notes": ["Local fields would lower the index and the absorption most for light polarised perpendicular to its chains. If p, d or f levels of Te form a band edge, spin–orbit coupling mixes them, which can brighten a weak or forbidden transition, though not one that parity forbids, and can shrink the spread between polarisations.", "Coordinates of k are in the reciprocal axes of the conventional cell.", "The remaining notes are on the crystal's structure and ground state.", "The gap in r²SCAN+rVV10 is typically 20 to 30% too narrow, by our tests."], "values": {"refractive_index_at_long_wavelengths": 2.24, "electronic_permittivity": 5.03, "refractive_index_at_589_nm": 2.31, "refractive_index_at_589_nm_by_polarisation": {"along a": 2.41, "along b": 2.46, "along c": 2.06}, "birefringence_at_long_wavelengths": 0.358, "birefringence_at_589_nm": 0.403, "abbe_number": 24, "onset_of_direct_absorption_at_1_per_μm_eV": 4.56, "onset_above_band_gap_eV": 0.31, "onset_of_direct_absorption_at_10_per_μm_eV": 4.81, "direct_absorption_at_589_nm_per_μm": 0, "efficiency_of_an_ideal_solar_cell_0.5_μm_thick_by_direct_absorption_percent": 0.0}, "measured": ["Measured on TeO2 (alpha, tetragonal paratellurite, P41212): electronic permittivity 5.38 (single crystal, along c, 300 K, FT-IR reflectance).", "Measured on TeO2 (P41212): refractive index 2.27 (at 633 nm).", "Measured on TeO2 (P41212): refractive index 2.208 (at 1000 nm, in the basal plane).", "Measured on TeO2 (phase not stated): refractive index 2.32 (single crystal, along c, long-wavelength limit).", "Measured on TeO2 (P41212): refractive index 2.26 (at 633 nm).", "Measured on TeO2 (P41212): refractive index 2.27 (at 589 nm, in the basal plane).", "Measured on TeO2 (paratellurite, P41212): refractive index 2.43 (single crystal, at 589.3 nm, along c).", "Measured on TeO2 (phase not stated): refractive index 2.35 (visible).", "Measured on TeO2 (tetragonal, P41212): refractive index 2.411 (single crystal, at 632.8 nm, along c).", "Measured on TeO2 (tellurite, Pbca): size of the birefringence 0.35 (single crystal, at 671 nm)."], "structure": {"cell": {"a": 5.367, "b": 3.901, "c": 8.111}, "sites": [["Te", "4c", 0.2408, 0.25, 0.0697], ["O", "4c", 0.3827, 0.25, 0.5123], ["O", "4c", 0.4177, 0.25, 0.875]], "relaxed_in": "r²SCAN+rVV10", "starting_structure": "a calculated one from the Alexandria database"}, "ground_state": {"method": "r²SCAN+rVV10", "program": "dft", "energy_above_hull_meV_per_atom": 69, "magnetic_order": "none"}, "notes_on_the_results": {"notes": ["Every transition is moved up by 0.92 eV, which makes the least direct gap 4.37 eV, as in HSE06. The band gap in HSE06 is 4.25 eV, and without phonons nothing is absorbed between the two.", "The transition across r²SCAN+rVV10's least direct gap, at a point near k = (0, 0.33, 0), is forbidden or nearly so: its Kane energy 2|p|²/m is under 0.01 eV. The first transition at that point whose mean Kane energy is 1 eV or more lies 0.19 eV higher.", "Some polarisation reaches 1 per μm at 4.54 eV, and at 4.82 eV all of them do, a spread of 0.28 eV. By axis, it is first reached at 4.68 eV along a, 4.54 eV along b and 4.82 eV along c.", "Up to 11 eV, the mean ε₂, smoothed, has peaks of 8.6 at 5.9 eV and 7.8 at 6.9 eV.", "The onsets share the error of HSE06's gap. In our tests on crystals other than halides to which it gave 4 to 6 eV, HSE06 missed 14 measured band gaps by 0.4 eV on average, nearly always too narrow, and 28 edges of absorption by as much, either way.", "The remaining notes are on the crystal's structure and ground state.", "The crystal lies 69 meV per atom above another structure of this formula, a measured one (COD 1530871) in space group P4_32_12, whose strongest bonds, judged by their lengths, form a three-dimensional network."]}, "run_times": {"this_property": ["HSE06 single point with band energies (12 atoms, 32 k-points, bands at 2 k-points): 17 s on 16 vCPUs (AMD EPYC).", "r²SCAN+rVV10 single point with independent-particle optics, 2 runs (12 atoms, 108 k-points): 19 s (1 k-point for the optics, 20 empty bands) and 2.6 min (37 empty bands) on 4 vCPUs (AMD EPYC).", "Together these used 16 vCPU-minutes."]}}